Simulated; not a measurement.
{"formula": "Ba5ZnAl5", "space_group": "P-6m2", "property": "a calculation that gave no result", "of": {"calculation": "a calculation of field gradients", "settings": {"element": "Al", "spin_orbit": false}}, "method": {"name": "a calculation of field gradients, for the crystal as relaxed in r²SCAN", "program": "dft"}, "notes": ["The remaining notes are on the crystal's structure and ground state.", "r²SCAN can give a metal moments that are too large, or that the real one lacks, and can choose the wrong order."], "caution": "The crystal's structure or ground state is in some doubt; see the notes after the results.", "structure": {"cell": {"a": 6.044, "c": 11.343}, "sites": [["Ba", "1a", 0, 0, 0], ["Ba", "2h", "1/3", "2/3", 0.3288], ["Ba", "2i", "2/3", "1/3", 0.2129], ["Zn", "1c", "1/3", "2/3", 0], ["Al", "2g", 0, 0, 0.323], ["Al", "3k", 0.8239, 0.1761, 0.5]], "relaxed_in": "r²SCAN", "starting_structure": "a calculated one, made by putting other elements into a structure from the Materials Project or the Crystallography Open Database and relaxing it with the learned potential PET-OMat"}, "ground_state": {"method": "r²SCAN", "program": "dft", "energy_above_hull_meV_per_atom": 14, "magnetic_order": "antiferromagnetic"}, "notes_on_the_results": {"notes": ["The electrons settled in another state when they were calculated again.", "The remaining notes are on the crystal's structure and ground state.", "In its magnetic order, a distortion shifts atoms by up to 0.01 Å, which is averaged out in the structure that is given."]}, "run_times": {"this_calculation": ["r²SCAN single point with electric field gradients, 2 runs (22 atoms, 288 k-points, spin-polarised): 6.1 to 7.0 min each on 16 vCPUs (AMD EPYC)."]}}